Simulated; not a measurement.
{"series": "Exchange of hydroxide, oxide or water for C₂H₂O₄, to give M(V) with 1 × oxalate, at a net charge of −1", "what_changes": "the element M", "about": "These values are gathered from the members' own records, and the series may have further members that aren't given here. A pair of members is compared in the methods that have both. The methods disagree on it if two put it in opposite orders, each by more than any stated margin, and it's otherwise too close to tell if one is within that margin. Signs are counted likewise. A percentage is null where the mean size is within the margin. Agreement between methods doesn't show that they're right.", "quantities": [{"quantity": "log₁₀ K of exchange, with 12 outer waters", "methods_and_checks": ["Single points in def2-TZVPD and SMD water, with any CCSD(T) in a local approximation (DLPNO) and near its basis limit, on B3LYP-D4's structures and vibrations of the lowest forms that a learned potential proposed, at 25 °C. Any CCSD(T) has ωB97M-V's outer waters. All methods share their arrangements, which scatter by about 6 kJ/mol a solute, so small differences between members may be chance. We found too few measured constants of this sort to check it. As a rough guide, this is the check of our binding constants. Against 553 binding constants that were measured, or follow from measured constants, ωB97M-V's values with 12 outer waters were 2.5 powers of ten off on average (50% of their mean size), with a mean error of +1.8.", {"for": ["V", "Nb", "Ta"], "about": "The local approximation can err more for a metal's oxo ions than for other species. On seven such reactions it was within 0.04 eV of canonical CCSD(T) for four, and off by 1.0, 2.2 and 2.3 powers of ten for the rest, the last being for HMnO₄'s pKa with no outer waters, which it puts at −2.0 against the canonical −4.3 (about 50% off)."}], "members": [{"member": "V", "note": "[VO₂(OH)₂]⁻ + C₂H₂O₄ ⇌ [VO₂(C₂O₄)(H₂O)]⁻ + H₂O. Its record lists a doubt.", "ωB97M-V": 8.1, "PBE0-D3(BJ)": 6.7, "r²SCAN-D4": 6.3}, {"member": "As", "note": "[AsO₂(OH)₂]⁻ + C₂H₂O₄ ⇌ [As(C₂O₄)(OH)₄]⁻.", "ωB97M-V": 0.6, "PBE0-D3(BJ)": -2.2, "r²SCAN-D4": -0.3, "CCSD(T)": -5.2}, {"member": "Nb", "note": "[NbO(OH)₄(H₂O)]⁻ + C₂H₂O₄ ⇌ [NbO(C₂O₄)(OH)₂(H₂O)]⁻ + 2 H₂O.", "ωB97M-V": 14.0, "PBE0-D3(BJ)": 15.1, "r²SCAN-D4": 12.7, "CCSD(T)": 15.1}, {"member": "Sb", "note": "[Sb(OH)₆]⁻ + C₂H₂O₄ ⇌ [Sb(C₂O₄)(OH)₄]⁻ + 2 H₂O.", "ωB97M-V": 7.5, "PBE0-D3(BJ)": 8.0, "r²SCAN-D4": 6.0, "CCSD(T)": 8.1}, {"member": "Ta", "note": "[TaO(OH)₄(H₂O)]⁻ + C₂H₂O₄ ⇌ [Ta(C₂O₄)(OH)₄]⁻ + 2 H₂O.", "ωB97M-V": 13.7, "PBE0-D3(BJ)": 15.1, "r²SCAN-D4": 13.7}]}, {"quantity": "log₁₀ K of exchange, with no outer waters", "methods_and_checks": ["Single points in def2-TZVPD and SMD water, with any CCSD(T) in a local approximation (DLPNO) and near its basis limit, on B3LYP-D4's structures and vibrations of the lowest forms that a learned potential proposed, at 25 °C. Each species' form was chosen by ωB97M-V, allowing for outer waters, and so needn't be its lowest without them, or in another method. We found too few measured constants of this sort to check it. As a rough guide, this is the check of our binding constants. Against 553 binding constants that were measured, or follow from measured constants, ωB97M-V's values with no outer waters were 9.3 powers of ten off on average (185% of their mean size), with a mean error of +9.3.", {"for": ["V", "Nb", "Ta"], "about": "The local approximation can err more for a metal's oxo ions than for other species. On seven such reactions it was within 0.04 eV of canonical CCSD(T) for four, and off by 1.0, 2.2 and 2.3 powers of ten for the rest, the last being for HMnO₄'s pKa with no outer waters, which it puts at −2.0 against the canonical −4.3 (about 50% off)."}], "members": [{"member": "V", "note": "[VO₂(OH)₂]⁻ + C₂H₂O₄ ⇌ [VO₂(C₂O₄)(H₂O)]⁻ + H₂O. Its record lists a doubt.", "ωB97M-V": 7.6, "PBE0-D3(BJ)": 6.9, "r²SCAN-D4": 7.4, "LC-ωPBE-D3(BJ)": 8.0}, {"member": "As", "note": "[AsO₂(OH)₂]⁻ + C₂H₂O₄ ⇌ [As(C₂O₄)(OH)₄]⁻.", "ωB97M-V": 5.5, "PBE0-D3(BJ)": 4.7, "r²SCAN-D4": 6.8, "LC-ωPBE-D3(BJ)": 5.1, "CCSD(T)": -0.3}, {"member": "Nb", "note": "[NbO(OH)₄(H₂O)]⁻ + C₂H₂O₄ ⇌ [NbO(C₂O₄)(OH)₂(H₂O)]⁻ + 2 H₂O.", "ωB97M-V": 19.2, "PBE0-D3(BJ)": 19.5, "r²SCAN-D4": 18.6, "LC-ωPBE-D3(BJ)": 19.9, "CCSD(T)": 20.3}, {"member": "Sb", "note": "[Sb(OH)₆]⁻ + C₂H₂O₄ ⇌ [Sb(C₂O₄)(OH)₄]⁻ + 2 H₂O.", "ωB97M-V": 11.6, "PBE0-D3(BJ)": 11.9, "r²SCAN-D4": 11.3, "LC-ωPBE-D3(BJ)": 12.3, "CCSD(T)": 12.1}, {"member": "Ta", "note": "[TaO(OH)₄(H₂O)]⁻ + C₂H₂O₄ ⇌ [Ta(C₂O₄)(OH)₄]⁻ + 2 H₂O.", "ωB97M-V": 18.3, "PBE0-D3(BJ)": 18.8, "r²SCAN-D4": 18.6, "LC-ωPBE-D3(BJ)": 19.4}]}, {"quantity": "the product's shortest bond from the centre to that ligand, in Å", "methods_and_checks": ["B3LYP-D4 in C-PCM water, with no outer waters. Each species' form was chosen by ωB97M-V, allowing for outer waters, and so needn't be its lowest without them, or in another method."], "members": [{"member": "V", "note": "In [VO₂(C₂O₄)(H₂O)]⁻.", "B3LYP-D4": 1.972}, {"member": "As", "note": "In [As(C₂O₄)(OH)₄]⁻.", "B3LYP-D4": 1.966}, {"member": "Nb", "note": "In [NbO(C₂O₄)(OH)₂(H₂O)]⁻.", "B3LYP-D4": 2.137}, {"member": "Sb", "note": "In [Sb(C₂O₄)(OH)₄]⁻.", "B3LYP-D4": 2.109}, {"member": "Ta", "note": "In [Ta(C₂O₄)(OH)₄]⁻.", "B3LYP-D4": 2.127}]}]}